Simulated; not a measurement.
{"formula": "Co2Fe3P6TeO24", "space_group": "P1", "property": "band gap and magnetic moments under pressure", "method": {"name": "r²SCAN+U (U = 2.3 eV on Co and 2.5 eV on Fe), from cells of slightly less and more volume with the shape and atoms relaxed, at 0 K", "program": "dft", "known_error": "In our tests of r²SCAN on nine mostly stiff crystals without moments, the gap's dE/d ln V was on average 1.0 eV from the measured one and its dE/dP 7 meV per GPa, though a soft crystal's error per GPa can be many times that, and those tests say nothing of a magnet's slopes."}, "notes": ["The slopes leave out spin–orbit coupling, which can change them.", "The remaining notes are on the crystal's structure and ground state.", "In our tests on oxides, the gap in r²SCAN with a U missed measured ones by 0.5 eV on average, and was about as often too wide as too narrow.", "r²SCAN+U can choose the wrong magnetic order, or give one to a crystal that really has none.", "With a U, an order of the d orbitals can distort a crystal far more than it really does."], "caution": "Some of these results are doubtful; see the notes after them.", "values": {"gap_slope_with_pressure_meV_per_GPa": 37.9, "gap_slope_with_log_volume_eV": -4.33, "least_direct_gap_slope_with_log_volume_eV": null, "log_moment_slope_with_log_volume": -0.01, "hydrostatic_bulk_modulus_GPa": 114}, "structure": {"cell": {"a": 8.452, "b": 8.47, "c": 8.471, "alpha": 61.25, "beta": 61.28, "gamma": 61.28}, "sites": [["Co", "1a", 0, 0, 0], ["Co", "1a", 0.4941, 0.496, 0.4991], ["Fe", "1a", 0.1462, 0.1459, 0.1457], ["Fe", "1a", 0.3566, 0.3551, 0.3546], ["Fe", "1a", 0.8542, 0.8534, 0.8538], ["P", "1a", 0.0533, 0.7534, 0.4428], ["P", "1a", 0.2463, 0.5487, 0.9585], ["P", "1a", 0.4442, 0.0536, 0.753], ["P", "1a", 0.5493, 0.9578, 0.2466], ["P", "1a", 0.7532, 0.4432, 0.0538], ["P", "1a", 0.9598, 0.2456, 0.5492], ["Te", "1a", 0.6471, 0.645, 0.6463], ["O", "1a", 0.0757, 0.907, 0.2465], ["O", "1a", 0.0933, 0.7452, 0.93], ["O", "1a", 0.1124, 0.3151, 0.5126], ["O", "1a", 0.1905, 0.3888, 0.9906], ["O", "1a", 0.2429, 0.5889, 0.4454], ["O", "1a", 0.2467, 0.077, 0.9053], ["O", "1a", 0.3144, 0.512, 0.112], ["O", "1a", 0.3898, 0.9906, 0.1893], ["O", "1a", 0.4165, 0.5589, 0.7565], ["O", "1a", 0.4476, 0.2419, 0.5871], ["O", "1a", 0.4601, 0.9006, 0.6876], ["O", "1a", 0.5117, 0.1111, 0.3151], ["O", "1a", 0.5585, 0.7556, 0.4165], ["O", "1a", 0.5876, 0.446, 0.2418], ["O", "1a", 0.6056, 0.988, 0.8234], ["O", "1a", 0.6882, 0.4567, 0.9014], ["O", "1a", 0.7468, 0.9296, 0.0941], ["O", "1a", 0.7564, 0.4142, 0.56], ["O", "1a", 0.822, 0.6061, 0.9862], ["O", "1a", 0.9024, 0.6864, 0.4561], ["O", "1a", 0.907, 0.2471, 0.0769], ["O", "1a", 0.9328, 0.0918, 0.7457], ["O", "1a", 0.9843, 0.8225, 0.6056], ["O", "1a", 0.9936, 0.189, 0.3893]], "relaxed_in": "r²SCAN+U (U = 2.3 eV on Co and 2.5 eV on Fe)", "starting_structure": "a calculated one from the Materials Project"}, "ground_state": {"method": "r²SCAN+U", "program": "dft", "energy_above_hull_meV_per_atom": 45, "band_gap_eV": 0.57, "band_gap_with_spin_orbit_eV": 0.57, "magnetic_order": "ferrimagnetic", "kind_of_order_is_decided_in_this_method": false}, "notes_on_the_results": {"notes": ["With 2% less and more volume (steps of 0.02 in ln V), and the shape and atoms relaxed, in the same magnetic order, the pressure changes by +2.32 and −2.25 GPa, which is a bulk modulus of 114 GPa. Each 1% of volume changes a by 0.42%, b by 0.42% and c by 0.41%, and the angles too.", "The r²SCAN+U gap changes by +90 meV when squeezed and by −83 meV when stretched, so dE/d ln V is −4.33 eV and dE/dP is 37.9 meV per GPa.", "The least direct gap changes by +14 meV when squeezed and by −73 meV when stretched. Those make no single slope. The squeezed side alone gives a dE/d ln V of −0.70 eV and the stretched side −3.64, and neither counts as a result.", "The integral of the spin density's size, which is 0.60 μB per atom, changes by +0.01% when squeezed and by −0.02% when stretched, so d ln m/d ln V is −0.01. The net moment doesn't change.", "The remaining notes are on the crystal's structure and ground state.", "The crystal's structure is within 0.1 Å of space group R3.", "The crystal's relaxation began in space group R3 with 36 atoms in the primitive cell, and didn't keep that symmetry.", "The magnetic order is undecided, since the lowest states are too close to rank with confidence."]}, "run_times": {"this_property": ["r²SCAN+U relaxation in a fixed cell, 11 runs (36 atoms, 108 k-points, spin-polarised): from 5.1 min (2 steps) to 29 min (8 steps) on 16 vCPUs (AMD EPYC), summing to 2.7 h.", "r²SCAN+U single point with band energies, 3 runs (36 atoms, 108 k-points, bands at 50 k-points, spin-polarised): 2.1 to 3.2 min each on 16 vCPUs (AMD EPYC), summing to 8.4 min.", "Together these used 45 vCPU-hours."]}}